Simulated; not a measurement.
{"formula": "ThC2", "space_group": "C2/c", "property": "relaxed structure and ground state", "method": {"name": "r²SCAN+D4", "program": "dft", "in_general": "The crystal is relaxed with density functional theory in a plane-wave PAW code, using r²SCAN+D4, with spin. That is r²SCAN, a meta-GGA functional, with the D4 correction for dispersion forces. DFT starts from a learned potential's guess (PET-MAD or PET-OMat) where that lies near the starting structure, and from the starting structure too where the guess goes far. A few collinear magnetic orders are tried wherever a moment survives, and the relaxation keeps the starting symmetry unless such an order lowers it. All this is at 0 K, for perfectly ordered crystals, without zero-point energy, spin–orbit coupling or a Hubbard U. D4 adds an attraction between pairs of atoms, whose strength goes by their elements, their numbers of neighbours and their estimated charges, and a term for triples. For many elements the pairs' strength can change abruptly with the number of neighbours, which put steps of up to 40 meV per atom in the energies of their measured crystals as we scaled the cells. Such steps turned up with Be, Na, Mg, K, Ca, Cr, Mn, Fe, Co, Ni, Rb, Sr, Tc, Ru, Pd, In, Sn, Cs, Ba, Eu, Re, Os, Tl and Pb, though seldom with some of them. Smaller ones, of up to about 7 meV per atom, also turned up with some of the other elements, most often Mo and W."}, "notes": ["Thorium has no stable isotope, so this crystal is radioactive."], "structure": {"cell": {"a": 6.713, "b": 4.244, "c": 6.728, "beta": 103.58}, "sites": [["Th", "4e", 0, 0.2089, 0.25], ["C", "8f", 0.1992, 0.3679, 0.9471]], "relaxed_in": "r²SCAN+D4", "starting_structure": "a calculated one from the Materials Project", "before_relaxation": {"space_group": "C2/c", "cell": {"a": 6.728, "b": 4.269, "c": 6.728, "beta": 103.74}, "sites": [["Th", "4e", 0, 0.2111, 0.25], ["C", "8f", 0.1994, 0.3677, 0.9469]]}}, "values": {"volume_Å3_per_atom": 15.53, "density_g_per_cm3": 9.13, "formation_energy_eV_per_atom": -0.397, "band_gap_eV": 0.0, "magnetic_order": "none"}, "notes_on_the_results": {"notes": ["Relaxed ThC₂: space group C2/c, 6 atoms in the primitive cell, 15.53 Å³ per atom, 9.13 g/cm³", "Neighbours: Th has 10 C at 2.44 to 2.95 Å and 6 Th (2 at 3.80 and 4 at 3.97 Å). C has 1 C at 1.32 Å and 5 Th at 2.44 to 2.95 Å.", "Formation energy: −0.397 eV per atom, from fcc Th (space group Fm-3m) and graphite (space group P6_3/mmc).", "Magnetism: no moments. No lower state came from starting with parallel spins.", "Band gap (r²SCAN+D4): none, so it is a metal. The density of states at the Fermi level, averaged over about 0.1 eV, is 0.33 per eV per atom."]}, "run_times": {"this_calculation": ["r²SCAN+D4 single point, 5 runs (6 atoms): from 6 s (108 k-points, spin-polarised) to 22 s (1,014 k-points) on 4 vCPUs, summing to 65 s.", "r²SCAN+D4 relaxation, 2 runs (6 atoms, 6 steps): 7 s (486 k-points) and 21 s (1,014 k-points) on 16 vCPUs (AMD EPYC).", "r²SCAN+D4 single point with band energies (6 atoms, 500 k-points, bands at 649 k-points): 8 s on 16 vCPUs (AMD EPYC).", "Together these used 14 vCPU-minutes."]}}